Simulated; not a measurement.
{"reaction": "[Cu(C₆H₅N₃)(H₂O)₂]⁺ + C₆H₅N₃ ⇌ [Cu(C₆H₅N₃)₂(H₂O)₂]⁺", "what": "Binding of C₆H₅N₃, to give Cu(I) with 2 × benzotriazole, at a net charge of +1", "ligand": {"name": "benzotriazole", "as_a_neutral_molecule": "C₆H₅N₃", "SMILES_without_its_movable_protons,_and_with_its_donors_numbered": "c12ccccc1[n-:1][n:2][n:3]2"}, "about": "An equilibrium in water at 25 °C and infinite dilution, of the sort that decides what wet etches, cleans and polishes dissolve and keep in solution. A complex here has one central atom, and is given in its lowest form found, with whatever number of bound waters that has. Ions and ligands are crossed to fill series, so many of these species would really precipitate, polymerise or react further, or form too slowly to be seen, and none of that is considered.", "series": ["Binding of C₆H₅N₃, to give M(I) with 2 × benzotriazole, at a net charge of +1", "Binding of L, with a charge of 0, to give Cu(I) with 2 × L, at a net charge of +1", "Binding of C₆H₅N₃, to give Cu(I) with n × benzotriazole, at a net charge of +1"], "method": {"solvent": "There are two models of the water, both inside a continuum. The fuller one gives each solute 12 explicit outer waters, beyond any that are bound to its centre. The other has no outer waters. The continuum has no hydrogen bonds, and hydrates small or highly charged ions too weakly, so without outer waters a reaction that neutralises charge is often too favourable by many powers of ten.", "structures": "The learned potential OrbMol-v2, with a cheap continuum and corrections from DFT, searched the number of bound waters, the donors, the protons' places, the shape and the conformation. The lowest forms were then relaxed in B3LYP-D4 by PySCF, in C-PCM water with SMD's radii, with def2-SVP on H to F, def2-TZVP on heavier atoms (less the main groups' f functions), and diffuse functions on N, chalcogens and halogens. They were ranked by their free energy in ωB97M-V, the main method, less 8 kJ/mol for each bound water, which is our estimate of its gain from outer waters. The lowest was given outer waters, as were any close second and any likely form with one or two more bound waters, which may last only among outer ones. The lowest of those was then taken, by that method and the potential's vibrations, or by DFT's own where those were in doubt. It's used in every method. The model with no outer waters uses the form from which that cluster was begun, which needn't be its own lowest. Except under its clusters, a species is described below as it is with no outer waters.", "outer_waters": "The learned potential searched about 250 arrangements of the outer waters on that form, and B3LYP-D4 relaxed the whole of the likeliest cluster in which the solute keeps its protons and ligands. Its vibrations are from one-sided differences of DFT's forces, less the potential's estimate of their anharmonic error. A solute X has the chemical potential of X(H₂O)₁₂, less that of (H₂O)₁₂ at a twelfth of the liquid's concentration. One minimum so stands for the liquid's many arrangements. Bound waters may come off as it relaxes, which leaves more than 12 outer ones, and those further ones are subtracted at water's own chemical potential. The solute's conformation isn't searched again among the waters, so it may keep an inner hydrogen bond that they would really open. A free ligand, or an ion with only water's ligands, usually has the mean of two or three independent searches. Any CCSD(T) value with outer waters is ωB97M-V's, plus what CCSD(T) changes in the reaction without them, in which each proton is for this counted as H₃O⁺ less H₂O. There is none if a species has another form among the waters.", "free_energies": "All methods share the terms for nuclear motion: a rigid rotor with B3LYP-D4's unscaled harmonic vibrations, from differences of its forces, with Grimme's free-rotor entropy for modes under about 100 cm⁻¹. Small imaginary wavenumbers, which waters' nearly free turns often give, count as real. The terms include the spin's multiplicity and the symmetry number, which for a complex and its clusters is that of its donors on the nearest ideal polyhedron, halved if it's chiral and its ligand isn't. A linear complex has the whole molecule's, if that is larger. Other forms, conformers and orbital degeneracy aren't counted. Solutes are at 1 mol/L, and water is the pure liquid.", "energies": "Final energies are single points by PySCF, in the def2-TZVPD basis with density fitting, in SMD's continuum of water at 25 °C, with SMD18's radii for Br and I and at least 2 Å for each metal. Elements past Kr have def2's scalar-relativistic core potentials, and there is no other relativity, no spin–orbit coupling and no counterpoise correction. The second continuum is C-PCM, with 1.2 times the van der Waals radii (1.32 Å for H, and at least 2.4 Å for metals) and no surface tensions. The values in a vacuum are on the same structures. There most ions with two or more negative charges don't bind their last electrons, which only the basis holds in.", "water": "With outer waters, a water molecule's chemical potential is the step from (H₂O)₁₂ to (H₂O)₁₃, by the means of about 16 searches of each. Without them, it's that of one molecule in the continuum, at 55.34 mol/L.", "properties": "Charges, spins and Wiberg's bond orders are of ωB97M-V's orbitals in SMD, in intrinsic atomic orbitals that are built on the free atoms' Hartree–Fock orbitals. The frontier levels are that calculation's too, where the lowest empty one is often a diffuse state, and the dipole is about the centre of mass.", "tests": "Of 464 species that were searched again with twice the starts, 13 came out over 14 kJ/mol lower with outer waters, which is 2.5 powers of ten in a constant, and 13 as much higher. The largest fall was 25 kJ/mol. Of 925 searches of outer waters on ions that had several, 1 ended over 25 kJ/mol above their middle one, or the lower of two. Such a stray is left out, but wouldn't be noticed in a complex with a ligand, which nearly always has only one. In 189 reactions with no outer waters, ωB97M-V/def2-QZVPPD was 2.9 kJ/mol from the main method on average (4.2% of their free energies' mean size). In 189 reactions with no outer waters, ωB97M-V by Psi4 was 0.9 kJ/mol from the main method on average (1.3% of their free energies' mean size).", "runs": "The runs below include those on rival forms, whose warnings needn't apply to the forms that are used."}, "results": [{"model": "with 12 outer waters", "equation": "[Cu(C₆H₅N₃)(H₂O)₂]⁺ + C₆H₅N₃ ⇌ [Cu(C₆H₅N₃)₂(H₂O)₂]⁺", "known_error": "Against 553 binding constants that were measured, or follow from measured constants, ωB97M-V's values with 12 outer waters were 2.5 powers of ten off on average (50% of their mean size), with a mean error of +1.8. The other methods' average misses were: PBE0-D3(BJ) 3.3, r²SCAN-D4 2.9, CCSD(T) 2.5 (on 131). Between like-charged cases that differ only in the ion or the ligand, the 2741 changes were off by 67% of their measured mean size, and 92% of the 1754 of a power of ten or more had the right sign. Within one oxidation state, the 2708 changes were off by 67% of their measured mean size, and 92% of the 1736 of a power of ten or more had the right sign. The check of ωB97M-V, whose marks were 2 powers of ten, 50% and 85%, was missed. For the 270 with a ligand that we class, like this one, as binding by one donor, the mean error was +0.3, with a standard deviation of 1.9. For the 8 with this case's charges, the mean error was +0.3, with a standard deviation of 1.5. For the 5 with this ion, the mean error was −1.1, with a standard deviation of 1.3. Too few have this ligand to give an error for those.", "scatter": "Independent searches of one solute's outer waters scatter by about 6 kJ/mol, which here is a standard deviation of about 1.5 in the value.", "log₁₀ K of binding": {"ωB97M-V": 3.1, "PBE0-D3(BJ)": 2.6, "r²SCAN-D4": 4.5}, "agreement": "The 3 methods agree in sign, and span 1.9, or 61% of ωB97M-V's value. They share the structures and the model of the water, whose errors aren't in that spread."}, {"model": "with no outer waters", "equation": "[Cu(C₆H₅N₃)(H₂O)₂]⁺ + C₆H₅N₃ ⇌ [Cu(C₆H₅N₃)₂(H₂O)]⁺ + H₂O", "known_error": "Against 553 binding constants that were measured, or follow from measured constants, ωB97M-V's values with no outer waters were 9.3 powers of ten off on average (185% of their mean size), with a mean error of +9.3. The other methods' average misses were: PBE0-D3(BJ) 10.0, r²SCAN-D4 10.1, LC-ωPBE-D3(BJ) 10.4, CCSD(T) 9.1 (on 188). Between like-charged cases that differ only in the ion or the ligand, the 2741 changes were off by 121% of their measured mean size, and 93% of the 1754 of a power of ten or more had the right sign. Within one oxidation state, the 2708 changes were off by 120% of their measured mean size, and 93% of the 1736 of a power of ten or more had the right sign. The check of ωB97M-V, whose marks were 2 powers of ten, 50% and 85%, was missed. For the 270 with a ligand that we class, like this one, as binding by one donor, the mean error was +6.9, with a standard deviation of 5.1. For the 8 with this case's charges, the mean error was +3.2, with a standard deviation of 1.3. For the 5 with this ion, the mean error was +1.9, with a standard deviation of 2.8. Too few have this ligand to give an error for those.", "log₁₀ K of binding": {"ωB97M-V": 1.7, "PBE0-D3(BJ)": 2.9, "r²SCAN-D4": 3.2, "LC-ωPBE-D3(BJ)": 3.1}, "agreement": "The 4 methods agree in sign, and span 1.5, or 88% of ωB97M-V's value. They share the structures and the model of the water, whose errors aren't in that spread.", "in_another_continuum": {"ωB97M-V in C-PCM": 2.2}}], "free_energy's_parts_kJ_per_mol": {"ωB97M-V energy in a vacuum": -82.7, "ωB97M-V SMD solvation": 41.9, "B3LYP-D4 nuclear motion, with spin and symmetry": 31.1, "total with no outer waters": -9.7, "ωB97M-V change to the model with outer waters": -7.8, "total with 12 outer waters": -17.5}, "species": [{"species": "[Cu(C₆H₅N₃)(H₂O)₂]⁺", "spin": "singlet", "coordination_number": 3, "shape": "distorted T-shaped", "opposite_each_other": ["H₂O and ring N (like atom 1) of C₆H₅N₃"], "bonds_to_the_centre": [{"donor": "ring N (like atom 1) of C₆H₅N₃", "B3LYP-D4_lengths_Å": [1.912], "ωB97M-V_bond_orders": [0.27]}, {"donor": "H₂O", "B3LYP-D4_lengths_Å": [1.984, 2.258], "ωB97M-V_bond_orders": [0.16, 0.07]}], "ωB97M-V_charges_e": {"Cu": 0.74, "C₆H₅N₃": 0.13, "H₂O, on average": 0.07}, "the_ligands'_movable_protons_are_on": {"ring N (like atom 1)": 1}, "most_positive_proton": {"on": "O", "ωB97M-V_charge_e": 0.441, "B3LYP-D4_bond_length_Å": 0.971}, "ωB97M-V_levels_eV": {"highest filled": -8.99, "lowest empty": 0.263}, "ωB97M-V_dipole_D": 3.68, "ωB97M-V_SMD_solvation_energy_kJ_per_mol": -244.9, "B3LYP-D4_zero_point_energy_kJ_per_mol": 409.4, "symmetry_number": 1, "searched": {"relaxations by the learned potential": 660, "constitutions ranked by DFT": 48, "forms that DFT began to relax": 10}, "other_forms": [{"form": "[Cu(C₆H₅N₃)(H₂O)₃]⁺", "spin": "singlet", "shape": "tetrahedral", "donors": {"ring N (like atom 1) of C₆H₅N₃": 1, "H₂O": 3}, "the_ligands'_movable_protons_are_on": {"ring N (like atom 1)": 1}, "free_energy_above_it_with_no_outer_waters_kJ_per_mol": {"ωB97M-V": 8.5, "PBE0-D3(BJ)": 9.3, "r²SCAN-D4": 3.8, "LC-ωPBE-D3(BJ)": 11.4}}, {"form": "[Cu(C₆H₅N₃)(H₂O)]⁺", "spin": "singlet", "shape": "linear", "donors": {"ring N (like atom 1) of C₆H₅N₃": 1, "H₂O": 1}, "the_ligands'_movable_protons_are_on": {"ring N (like atom 1)": 1}, "free_energy_above_it_with_no_outer_waters_kJ_per_mol": {"ωB97M-V": 2.3, "PBE0-D3(BJ)": 0.8, "r²SCAN-D4": 7.0, "LC-ωPBE-D3(BJ)": 0.0}}], "forms_compared_with_outer_waters": {"about": "Each is from its own search, and as DFT left it. Their free energies are by ωB97M-V and the learned potential's vibrations, and are unsure by about 10 kJ/mol. ", "forms": [{"form": "[Cu(C₆H₅N₃)(H₂O)₂]⁺", "spin": "singlet", "shape": "trigonal planar", "donors": {"ring N (like atom 1) of C₆H₅N₃": 1, "H₂O": 2}, "the_ligands'_movable_protons_are_on": {"ring N (like atom 1)": 1}, "free_energy_kJ_per_mol": 0}, {"form": "[Cu(C₆H₅N₃)(H₂O)₃]⁺", "spin": "singlet", "shape": "tetrahedral", "donors": {"ring N (like atom 1) of C₆H₅N₃": 1, "H₂O": 3}, "the_ligands'_movable_protons_are_on": {"ring N (like atom 1)": 1}, "free_energy_kJ_per_mol": 5}]}, "its_clusters_with_outer_waters": [{"hydrogen_bonds_given_to_the_outer_waters": 5, "hydrogen_bonds_taken_from_them": 3, "ωB97M-V_charge_on_them_e": 0.21, "B3LYP-D4_bonds_to_the_centre_Å": {"ring N (like atom 1) of C₆H₅N₃": [1.93], "H₂O": [1.978, 2.195]}, "ωB97M-V_chemical_potential_less_that_with_no_outer_waters_kJ_per_mol": 4.1}]}, {"species": "C₆H₅N₃", "spin": "singlet", "the_ligands'_movable_protons_are_on": {"ring N (like atom 1)": 1}, "most_positive_proton": {"on": "N", "ωB97M-V_charge_e": 0.377, "B3LYP-D4_bond_length_Å": 1.019}, "ωB97M-V_most_negative_donor's_charge_e": -0.27, "ωB97M-V_levels_eV": {"highest filled": -8.981, "lowest empty": 0.652}, "ωB97M-V_dipole_D": 5.94, "ωB97M-V_SMD_solvation_energy_kJ_per_mol": -43.2, "B3LYP-D4_zero_point_energy_kJ_per_mol": 279.1, "symmetry_number": 1, "searched": {"relaxations by the learned potential": 176, "constitutions ranked by DFT": 2, "forms that DFT began to relax": 2}, "its_clusters_with_outer_waters": [{"hydrogen_bonds_given_to_the_outer_waters": 1, "hydrogen_bonds_taken_from_them": 2, "ωB97M-V_charge_on_them_e": -0.08, "ωB97M-V_chemical_potential_less_that_with_no_outer_waters_kJ_per_mol": 19.0}, {"hydrogen_bonds_given_to_the_outer_waters": 1, "hydrogen_bonds_taken_from_them": 2, "ωB97M-V_charge_on_them_e": -0.08, "ωB97M-V_chemical_potential_less_that_with_no_outer_waters_kJ_per_mol": 19.6}, {"hydrogen_bonds_given_to_the_outer_waters": 1, "hydrogen_bonds_taken_from_them": 2, "ωB97M-V_charge_on_them_e": -0.07, "ωB97M-V_chemical_potential_less_that_with_no_outer_waters_kJ_per_mol": 11.4}]}, {"species": "[Cu(C₆H₅N₃)₂(H₂O)]⁺", "spin": "singlet", "coordination_number": 3, "shape": "T-shaped", "opposite_each_other": ["ring N (like atom 1) of C₆H₅N₃ and ring N (like atom 1) of C₆H₅N₃"], "bonds_to_the_centre": [{"donor": "ring N (like atom 1) of C₆H₅N₃", "B3LYP-D4_lengths_Å": [1.915, 1.924], "ωB97M-V_bond_orders": [0.25, 0.25]}, {"donor": "H₂O", "B3LYP-D4_lengths_Å": [2.359], "ωB97M-V_bond_orders": [0.05]}], "ωB97M-V_charges_e": {"Cu": 0.71, "C₆H₅N₃, on average": 0.14, "H₂O": 0.02}, "the_ligands'_movable_protons_are_on": {"ring N (like atom 1)": 2}, "most_positive_proton": {"on": "O", "ωB97M-V_charge_e": 0.421, "B3LYP-D4_bond_length_Å": 0.97}, "ωB97M-V_levels_eV": {"highest filled": -9.044, "lowest empty": 0.168}, "ωB97M-V_dipole_D": 2.45, "ωB97M-V_SMD_solvation_energy_kJ_per_mol": -215.4, "B3LYP-D4_zero_point_energy_kJ_per_mol": 632.3, "symmetry_number": 2, "searched": {"relaxations by the learned potential": 308, "constitutions ranked by DFT": 24, "forms that DFT began to relax": 9}, "other_forms": [{"form": "[Cu(C₆H₅N₃)₂]⁺", "spin": "singlet", "shape": "linear", "donors": {"ring N (like atom 1) of C₆H₅N₃": 2}, "the_ligands'_movable_protons_are_on": {"ring N (like atom 1)": 2}, "free_energy_above_it_with_no_outer_waters_kJ_per_mol": {"ωB97M-V": -4.9, "PBE0-D3(BJ)": -7.0, "r²SCAN-D4": -1.1, "LC-ωPBE-D3(BJ)": -8.3}}], "B3LYP-D4_harmonic_wavenumbers_cm⁻¹": "7 26 36 44 75 80 94 136 138 165 189 198 223 227 285 301 314 316 442 444 445 446 475 549 552 579 580 646 648 651 653 701 704 775 776 796 798 800 802 890 890 917 917 993 994 1014 1016 1034 1034 1058 1059 1130 1133 1145 1146 1174 1177 1262 1263 1303 1304 1323 1325 1348 1350 1424 1427 1432 1433 1483 1484 1542 1542 1567 1648 1649 1680 1680 3194 3195 3204 3206 3216 3222 3223 3237 3573 3574 3733 3827", "B3LYP-D4_atoms_Å": "Cu 0.000 0.000 0.000; C 0.202 -3.058 2.775; C 0.097 -3.557 4.084; C -0.256 -2.634 5.056; C -0.498 -1.266 4.748; C -0.395 -0.777 3.456; C -0.036 -1.705 2.462; N 0.152 -1.568 1.105; N 0.479 -2.723 0.593; N 0.514 -3.617 1.568; H 0.284 -4.607 4.314; H -0.353 -2.963 6.092; H -0.774 -0.587 5.559; H -0.578 0.270 3.211; C -0.504 4.005 -0.822; C -0.707 5.334 -0.415; C -0.806 5.538 0.953; C -0.709 4.470 1.887; C -0.508 3.160 1.482; C -0.407 2.941 0.097; N -0.211 1.793 -0.639; N -0.183 2.088 -1.911; N -0.356 3.395 -2.035; H -0.781 6.149 -1.135; H -0.965 6.551 1.330; H -0.794 4.695 2.952; H -0.431 2.334 2.190; O 0.281 -1.250 -1.981; H 0.755 -4.585 1.353; H -0.363 3.813 -2.966; H 0.579 -2.099 -1.614; H 1.018 -0.939 -2.530", "forms_compared_with_outer_waters": {"about": "Each is from its own search, and as DFT left it. Their free energies are by ωB97M-V and the learned potential's vibrations, and are unsure by about 10 kJ/mol. ", "forms": [{"form": "[Cu(C₆H₅N₃)₂(H₂O)₂]⁺", "spin": "singlet", "shape": "tetrahedral", "donors": {"ring N (like atom 1) of C₆H₅N₃": 2, "H₂O": 2}, "the_ligands'_movable_protons_are_on": {"ring N (like atom 1)": 2}, "free_energy_kJ_per_mol": 0}, {"form": "[Cu(C₆H₅N₃)₂(H₂O)]⁺", "spin": "singlet", "shape": "T-shaped", "donors": {"ring N (like atom 1) of C₆H₅N₃": 2, "H₂O": 1}, "the_ligands'_movable_protons_are_on": {"ring N (like atom 1)": 2}, "free_energy_kJ_per_mol": 10}, {"form": "[Cu(C₆H₅N₃)₂]⁺", "spin": "singlet", "shape": "linear", "donors": {"ring N (like atom 1) of C₆H₅N₃": 2}, "the_ligands'_movable_protons_are_on": {"ring N (like atom 1)": 2}, "free_energy_kJ_per_mol": 25}]}, "its_clusters_with_outer_waters": [{"its_form_in_this_cluster": {"form": "[Cu(C₆H₅N₃)₂(H₂O)₂]⁺", "spin": "singlet", "shape": "tetrahedral", "donors": {"ring N (like atom 1) of C₆H₅N₃": 2, "H₂O": 2}, "the_ligands'_movable_protons_are_on": {"ring N (like atom 1)": 2}}, "hydrogen_bonds_given_to_the_outer_waters": 5, "hydrogen_bonds_taken_from_them": 3, "ωB97M-V_charge_on_them_e": 0.17, "B3LYP-D4_bonds_to_the_centre_Å": {"ring N (like atom 1) of C₆H₅N₃": [1.988, 2.002], "H₂O": [2.195, 2.266]}, "ωB97M-V_chemical_potential_less_that_with_no_outer_waters_kJ_per_mol": 4.0}], "the_first_cluster's_B3LYP-D4_atoms_Å": "Cu 0.000 0.000 0.000; C -2.460 2.366 2.440; C -3.307 2.493 3.556; C -3.413 1.375 4.368; C -2.710 0.168 4.093; C -1.876 0.044 2.994; C -1.758 1.174 2.163; N -1.039 1.381 1.010; N -1.266 2.596 0.595; N -2.105 3.205 1.426; H -3.846 3.418 3.764; H -4.057 1.416 5.249; H -2.838 -0.679 4.770; H -1.335 -0.877 2.771; C -2.167 -2.847 -2.128; C -3.405 -3.350 -2.564; C -4.529 -2.801 -1.967; C -4.438 -1.788 -0.971; C -3.217 -1.293 -0.542; C -2.068 -1.843 -1.142; N -0.731 -1.579 -0.962; N -0.044 -2.351 -1.759; N -0.873 -3.113 -2.462; H -3.472 -4.126 -3.328; H -5.518 -3.154 -2.267; H -5.360 -1.395 -0.536; H -3.141 -0.517 0.220; O 0.958 1.016 -1.784; O 1.741 -0.299 1.303; H -2.402 4.191 1.215; H -0.487 -3.770 -3.187; H 0.444 0.644 -2.549; H 0.724 1.967 -1.780; H 2.085 0.550 1.618; H 2.523 -0.775 0.928; O -2.853 5.724 0.655; H -2.583 5.754 -0.298; H -2.367 6.447 1.081; O 5.361 0.299 -1.136; H 5.414 1.109 -0.607; H 4.914 -0.360 -0.554; O 2.755 -2.338 -2.160; H 1.780 -2.345 -1.997; H 2.939 -1.431 -2.508; O 0.190 -4.669 -4.449; H 0.435 -5.572 -4.195; H 1.052 -4.203 -4.625; O -0.070 3.672 -1.652; H 0.681 4.226 -1.387; H -0.487 3.347 -0.809; O 3.295 0.255 -2.975; H 2.533 0.649 -2.485; H 4.081 0.373 -2.391; O 2.025 -0.565 -5.285; H 2.616 -0.224 -4.575; H 2.293 -0.103 -6.094; O 2.502 -3.291 -4.782; H 2.313 -2.395 -5.139; H 2.696 -3.102 -3.836; O -0.372 0.155 -3.997; H -0.606 1.084 -4.224; H 0.401 -0.070 -4.560; O -0.875 2.878 -4.251; H -0.621 3.186 -3.355; H -1.796 3.159 -4.361; O 3.854 -1.612 0.194; H 3.467 -2.018 -0.628; H 4.249 -2.339 0.698; O -2.060 5.657 -1.969; H -1.372 4.955 -1.963; H -2.758 5.319 -2.551"}], "run_times": ["a search by a learned potential (OrbMol-v2, with a cheap continuum), with single points by B3LYP-D4 in C-PCM water in PySCF (24 atoms): 510 s on 16 vCPUs (AMD EPYC).", "relaxation of the likeliest forms by B3LYP-D4 in C-PCM water, in PySCF, 2 runs (24 atoms): 271 to 1,062 s each on 8 vCPUs (AMD EPYC).", "a search by a learned potential (OrbMol-v2, with a cheap continuum), with single points and forces by B3LYP-D4 in C-PCM water in PySCF, 3 runs (24 to 35 atoms): 455 to 1,365 s each on 16 vCPUs (AMD EPYC).", "a search by a learned potential (OrbMol-v2, with a cheap continuum), with single points by B3LYP-D4 in C-PCM water in PySCF, 2 runs (3 to 14 atoms): 18 to 173 s each on 8 vCPUs (AMD EPYC).", "relaxation of the likeliest forms by B3LYP-D4 in C-PCM water, in PySCF, 2 runs (3 to 14 atoms): 17 to 103 s each on 4 vCPUs (AMD EPYC).", "vibrations by B3LYP-D4 in C-PCM water, in PySCF, 2 runs (3 to 14 atoms): 5 to 401 s each on 4 vCPUs (AMD EPYC).", "def2-TZVPD single points in PySCF, in four functionals in SMD water, and in ωB97M-V also in C-PCM and a vacuum, 6 runs (3 to 24 atoms): 11 to 1,371 s each on 4 vCPUs (AMD EPYC, Intel Xeon).", "vibrations by B3LYP-D4 in C-PCM water, in PySCF, 4 runs (18 to 29 atoms): 319 to 1,930 s each on 16 vCPUs (AMD EPYC, Intel Xeon).", "a search of outer waters by a learned potential (OrbMol-v2, with a cheap continuum), 8 runs (50 to 71 atoms): 1,027 to 2,088 s each on 32 vCPUs (AMD EPYC, Intel Xeon).", "relaxation with outer waters by B3LYP-D4 in C-PCM water, in PySCF, 5 runs (50 to 60 atoms): 621 to 1,221 s each on 16 vCPUs (AMD EPYC, Intel Xeon).", "def2-TZVPD single points in PySCF, in three functionals in SMD water, 2 runs (57 to 60 atoms): 1,325 to 1,637 s each on 32 vCPUs (AMD EPYC, Intel Xeon).", "vibrations with outer waters by B3LYP-D4 in C-PCM water, in PySCF, 15 runs (50 to 71 atoms): 1,050 to 3,818 s each on 32 vCPUs (AMD EPYC, Intel Xeon).", "def2-TZVPD single points in PySCF, in three functionals in SMD water, 3 runs (50 atoms): 852 to 1,136 s each on 16 vCPUs (AMD EPYC, Intel Xeon).", "relaxation of the likeliest forms by B3LYP-D4 in C-PCM water, in PySCF (35 atoms): 2,705 s on 16 vCPUs (AMD EPYC).", "def2-TZVPD single points in PySCF, in four functionals in SMD water, and in ωB97M-V also in C-PCM and a vacuum, 2 runs (32 atoms): 860 to 906 s each on 16 vCPUs (AMD EPYC).", "def2-TZVPD single points in PySCF, in four functionals in SMD water, and in ωB97M-V also in C-PCM and a vacuum, 2 runs (29 atoms): 1,469 to 1,487 s each on 8 vCPUs (Intel Xeon).", "vibrations by B3LYP-D4 in C-PCM water, in PySCF (32 atoms): 1,242 s on 32 vCPUs (AMD EPYC).", "a search for forms with more bound waters by a learned potential (OrbMol-v2, with a cheap continuum), with single points by B3LYP-D4 in C-PCM water in PySCF (35 atoms): 173 s on 8 vCPUs (Intel Xeon).", "relaxation with outer waters by B3LYP-D4 in C-PCM water, in PySCF, 3 runs (65 to 71 atoms): 1,128 to 2,140 s each on 32 vCPUs (AMD EPYC).", "def2-TZVPD single points in PySCF, in three functionals in SMD water, 3 runs (65 to 71 atoms): 1,365 to 2,102 s each on 60 vCPUs (AMD EPYC, Intel Xeon)."]}